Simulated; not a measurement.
{"material": "A free film of monoclinic (P2₁/c) HfO2 with (100) faces, 6 layers of cations thick, at its crystal's own lattice, with 3 × (H2O taken up) on each face of the cell", "series": ["A free film of HfO2 with faces that come from the fluorite cube's {100}, 6 layers of cations thick, at its crystal's own lattice, with 3 × (H2O taken up) on each face of the cell. What changes is the phase and its face.", "A free film of monoclinic (P2₁/c) HfO2 with (100) faces, 6 layers of cations thick, at its crystal's own lattice, with both faces ended alike. What changes is the ending.", "A free film of monoclinic (P2₁/c) HfO2 with (100) faces, 6 layers of cations thick, at its crystal's own lattice, with n × (H2O taken up) on each face of the cell. What changes is the number n.", "A free film of a compound in the phase monoclinic (P2₁/c) with (100) faces, 6 layers of cations thick, at its crystal's own lattice, with 3 × (H2O taken up) on each face of the cell. What changes is the compound."], "method": "Plane-wave PAW DFT in VASP 6.6.1, with static nuclei and a 600 eV cutoff, on a neutral periodic film of Hf12O30H12 with 14 Å of vacuum and a dipole correction. It was cut from the crystal's r²SCAN+rVV10 structure (indexed on a cell of 5.087, 5.183 and 5.249 Å at 90.0°, 99.3° and 90.0°), with a face of 5.183 × 5.249 Å at 90.0°. Energies are on a 2×2 k-mesh that is shifted off Γ. Levels are on a 2×2 one with Γ, which can miss a band's edge, and so are HSE06's energies, as differences from r²SCAN+rVV10's. One-shot HSE06 is HSE06's energy and levels on r²SCAN+rVV10's orbitals, without self-consistency. There is no vibrational energy, substrate or electrode. The learned potential PET-MAD, with an electrostatic term of ours, relaxed 860 arrangements of a face on 2 cuts of the crystal, with the inside held, and then 63 whole films. It also relaxed 5 starts made from the forms that like films take at another thickness or strain, in a smaller cell or in a like compound. With steps from PET-MAD, r²SCAN+rVV10 relaxed 5 structures, and this is the lowest that keeps the phase. The others ended +0.04, +0.18, +0.20 and +0.21 eV from it. No larger cell was searched, and no other phase unless this film or a like one fell into it. Every atom was free, with no symmetry. The other functionals' values are single points on that structure and on its crystal's. By our own marks, a film keeps its phase if at most a twentieth of its middle layers' bonds break, as few are new, and as vectors they lie within 0.42 Å of the crystal's on average. A bond that moves by over 1.2 Å counts as broken.", "known_errors": ["r²SCAN+rVV10's adsorption energies of water, with no vibrations, against 10 heats measured on oxides' powders: 39% off on average (our mark is 25%), and 10 are too large in size; the changes between them are 59% off (mark 50%), and 26 of 33 go the right way. This missed our marks.", "r²SCAN+rVV10's adsorption energies of water and ammonia, with no vibrations, against 6 from thermal desorption off single faces of TiO2 and MgO: 24% off on average (our mark is 25%), and 5 are too large in size; the changes between them are 40% off (mark 50%), and 6 of 6 go the right way. This met our marks.", "r²SCAN+rVV10's surface energies with water, against 7 measured on powders: 62% off on average (our mark is 25%), and 0 are too large in size; the changes between them are 92% off (mark 50%), and 13 of 17 go the right way. This missed our marks.", "The crystals' ionisation energies in HSE06, one-shot or self-consistent, against 9 from photoemission on oxides and GaN: 7% off on average (our mark is 10%), and 3 are too large in size; the changes between them are 71% off (mark 50%), and 24 of 27 go the right way. This missed our marks.", "A search with twice the effort, from another seed, found a lower form, by over 0.02 J/m², in 3 of 34 films with an ending or moved ions that keep their phase. The largest gain was 0.09 J/m², or 8% of their mean surface energy.", "The records give the forms so found, but a film with no such start may have missed as much.", "With hydrogen on the faces, the levels depend on which of several nearly tied arrangements is lowest. In 33 of our first 94 watered films with several forms, those within 0.1 eV of each other differed by over 0.5 eV in the vacuum's step, and by up to 1.9 eV, or 30% of an ionisation energy.", "In PBEsol, Quantum ESPRESSO's energies for each area differ from VASP's by 1.1% on average, in 82 of our bare films.", "On average over the 348 of our bare HfO2 films that had both, one-shot HSE06 differs from self-consistent HSE06 by 0.3% in the energy for each area, +0.05 eV (+0.6%) in the ionisation energy and +0.13 eV (+2.5%) in the gap.", "Another code, our DFT code, with its own PAW files, puts the polar, antipolar and tetragonal crystals' r²SCAN+rVV10 energies over the monoclinic's within 2.1 meV per cation of VASP's, and within 3.5%."], "doubts": ["Some of these results are doubtful; see the notes after them."], "thickness_at_the_crystal's_density_nm": 1.51, "r²SCAN+rVV10_phase": "Of the 44 bonds that its middle has as cut, it has broken 0, and it has made 0 new. As vectors they lie 0.03 Å from the crystal's. The coordination there is 6.7. So it keeps its phase.", "energies": {"about": "The film's energy over that of its crystal and the gases, for the area of its two faces, so it's their mean. The cell takes up 6 H2O, as free molecules at 0 K.", "surface_energy_J_per_m2": {"r²SCAN+rVV10": -0.507, "r²SCAN": -0.496, "PBEsol": -0.526, "LDA": -0.982, "one-shot HSE06": -0.317, "HSE06": -0.327}, "the_compound's_usual_phase": "monoclinic (P2₁/c)", "the_film's_energy_over_that_phase's_crystal_and_the_gases_meV_per_cation": {"r²SCAN+rVV10": -143.4, "r²SCAN": -140.3, "PBEsol": -148.8, "LDA": -277.9, "one-shot HSE06": -89.8, "HSE06": -92.4}, "coverage": "11.03 × (H2O taken up) per nm²", "energy_of_the_change_from_the_bare_film_eV": {"for": "each (H2O taken up)", "r²SCAN+rVV10": -1.533, "r²SCAN": -1.393, "PBEsol": -1.325, "LDA": -1.707, "one-shot HSE06": -1.213, "HSE06": -1.216, "methods_agree_on_the_sign": "yes"}}, "r²SCAN+rVV10_stress": {"about": "The film's stress beyond its crystal's, as the mean of its two faces. It's positive where a face would shrink, and x is along the cell's first axis.", "surface_stress_N_per_m": {"xx": 0.14, "yy": -2.49, "xy": -0.22}}, "levels_eV": {"the_top's_vacuum_over_the_bottom's": {"r²SCAN+rVV10": 0.03, "r²SCAN": 0.03, "PBEsol": 0.03, "LDA": 0.03, "HSE06": 0.03}, "about_the_edges": "Against the vacuum beside each face. The film's own edges are its last filled and first empty levels, wherever in the film they lie. The crystal's edges are those of the bulk, placed by the mean potential at the middle layers' cations, so they leave out surface states and confinement.", "the_film's_own_edges": {"r²SCAN+rVV10": {"top": {"ionisation_energy": 5.08, "electron_affinity": 0.72}, "bottom": {"ionisation_energy": 5.05, "electron_affinity": 0.69}, "gap": 4.36}, "one-shot HSE06": {"top": {"ionisation_energy": 5.82, "electron_affinity": 0.77}, "bottom": {"ionisation_energy": 5.79, "electron_affinity": 0.74}, "gap": 5.06}, "HSE06": {"top": {"ionisation_energy": 5.79, "electron_affinity": 0.83}, "bottom": {"ionisation_energy": 5.76, "electron_affinity": 0.8}, "gap": 4.96}}, "the_crystal's_edges": {"r²SCAN+rVV10": {"top": {"ionisation_energy": 5.2, "electron_affinity": 0.65}, "bottom": {"ionisation_energy": 5.17, "electron_affinity": 0.62}, "gap": 4.55}, "one-shot HSE06": {"top": {"ionisation_energy": 5.94, "electron_affinity": 0.18}, "bottom": {"ionisation_energy": 5.91, "electron_affinity": 0.15}, "gap": 5.76}, "HSE06": {"top": {"ionisation_energy": 5.91, "electron_affinity": 0.25}, "bottom": {"ionisation_energy": 5.88, "electron_affinity": 0.22}, "gap": 5.66}}, "change_in_the_crystal's_ionisation_energy_from_the_bare_film_as_the_faces'_mean": {"r²SCAN+rVV10": -2.75, "one-shot HSE06": -2.74, "HSE06": -2.78, "methods_agree_on_the_sign": "yes"}}, "r²SCAN+rVV10_structure": {"about": "Coordinations are Hoppe's effective ones, with their weighted bond lengths. An anion's charge is Bader's, with its hydrogens'. A face's anions are those down to 1.2 Å under its outer layer of cations.", "space_group_within_0.05_A": "P1", "its_cut_leaves_two_like_faces": true, "the_crystal": {"coordination": 6.8, "bond_A": 2.125, "bader_charge_e": 2.65, "anions": ["4 O on 3 cations at 2.08 Å, -1.30 e", "4 O on 4 cations at 2.19 Å, -1.35 e"]}, "layers_of_cations_from_the_top": {"coordination": [6.8, 6.7, 6.7, 6.7, 6.7, 6.8], "bond_A": [2.123, 2.125, 2.125, 2.125, 2.125, 2.123], "bader_charge_e": [2.68, 2.66, 2.65, 2.65, 2.66, 2.68]}, "spacings_between_them_A": [2.776, 2.258, 2.781, 2.258, 2.776], "their_changes_from_the_crystal's_percent": [-0.2, 0.9, 0.0, 0.9, -0.2], "each_face's_anions_and_any_foreign_ones_inside": {"top": ["2 O on 3 cations at 2.08 Å, -1.29 e", "4 OH on 2 cations at 2.18 Å, -0.69 e", "1 OH2 on 0 cations, -0.02 e"], "bottom": ["2 O on 3 cations at 2.08 Å, -1.29 e", "4 OH on 2 cations at 2.18 Å, -0.69 e", "1 OH2 on 0 cations, -0.02 e"]}, "cell_A": [[5.183, 0.0, 0.0], [0.0, 5.249, 0.0], [0.0, 0.0, 34.9]], "fractional_positions": {"H": "0.8625 0.6303 0.7992; 0.8706 0.7299 0.7572; 0.2928 0.8675 0.7471; 0.1195 0.4335 0.7443; 0.5724 0.1226 0.7144; 0.9319 0.6159 0.7057; 0.0678 0.5053 0.2947; 0.4275 0.9983 0.2861; 0.8797 0.6881 0.2561; 0.7082 0.2538 0.2535; 0.1275 0.3880 0.2433; 0.1342 0.4784 0.2008", "O": "0.9789 0.6879 0.7796; 0.3222 0.8828 0.7199; 0.1818 0.3813 0.7193; 0.6992 0.2547 0.7083; 0.8051 0.7530 0.7077; 0.1855 0.7544 0.6536; 0.3152 0.2536 0.6536; 0.6817 0.5581 0.6355; 0.8212 0.0596 0.6350; 0.2436 0.4954 0.5797; 0.2571 0.9954 0.5797; 0.7573 0.4697 0.5651; 0.7429 0.9695 0.5650; 0.3393 0.3886 0.5107; 0.1605 0.8885 0.5107; 0.8394 0.2337 0.4898; 0.6605 0.7336 0.4897; 0.2570 0.1524 0.4355; 0.2426 0.6522 0.4354; 0.7428 0.1262 0.4208; 0.7564 0.6262 0.4208; 0.1790 0.0620 0.3654; 0.3180 0.5634 0.3650; 0.6850 0.8671 0.3469; 0.8141 0.3664 0.3469; 0.1945 0.3680 0.2927; 0.3006 0.8662 0.2922; 0.8183 0.7391 0.2812; 0.6774 0.2377 0.2806; 0.0183 0.4279 0.2209", "Hf": "0.4641 0.5680 0.6844; 0.0335 0.0731 0.6842; 0.9622 0.7385 0.6048; 0.5386 0.2385 0.6048; 0.0406 0.2261 0.5401; 0.4595 0.7262 0.5401; 0.5404 0.3957 0.4604; 0.9593 0.8958 0.4604; 0.4613 0.8830 0.3957; 0.0377 0.3831 0.3957; 0.9664 0.0479 0.3163; 0.5356 0.5528 0.3161"}}, "notes_on_the_results": {"doubts": ["It lies on another cut of the crystal than the one that breaks the fewest bonds, on which it ended higher or left its phase. Like films may lie on either cut, and a difference between them can be mainly due to that.", "The bare film that its change counts from lies on another cut of the crystal, so that change includes rearranging the film from one cut to the other.", "Some of its molecules are on no cation, and can turn at little cost, so its levels and the vacuum's step are those of just one of many nearly tied arrangements."]}, "run_times": ["a crystal's r²SCAN+rVV10 relaxation in VASP, with steps from PET-MAD (12 atoms): 473 s on 16 vCPUs (AMD EPYC).", "a search of the faces with the learned potential PET-MAD, 7 runs (36 to 54 atoms): 113 to 529 s each on 16 vCPUs (AMD EPYC, Intel Xeon).", "a film's r²SCAN+rVV10 relaxation in VASP, with steps from PET-MAD, 10 runs (36 to 54 atoms): 356 to 3,494 s each on 16 vCPUs (AMD EPYC, Intel Xeon).", "relaxations with the learned potential PET-MAD, 8 runs (36 to 54 atoms): 23 to 59 s each on 8 vCPUs (AMD EPYC, Intel Xeon).", "a film's single points in VASP, in r²SCAN+rVV10, r²SCAN, PBEsol and the LDA, with Bader's charges by critic2, 2 runs (36 to 54 atoms): 401 to 564 s each on 16 vCPUs (AMD EPYC, Intel Xeon).", "a film's one-shot HSE06 single point in VASP, after one in r²SCAN+rVV10, 2 runs (36 to 54 atoms): 384 to 400 s each on 16 vCPUs (AMD EPYC).", "a film's HSE06 single point in VASP, after one in r²SCAN+rVV10, 2 runs (36 to 54 atoms): 1,178 to 1,299 s each on 32 vCPUs (AMD EPYC, Intel Xeon).", "a crystal's single points in VASP, in r²SCAN+rVV10, r²SCAN, PBEsol and the LDA, with Bader's charges by critic2 (12 atoms): 158 s on 8 vCPUs (AMD EPYC).", "a crystal's one-shot HSE06 single point in VASP, after one in r²SCAN+rVV10, 2 runs (12 atoms): 101 to 135 s each on 8 vCPUs (AMD EPYC).", "a crystal's HSE06 single point in VASP, after one in r²SCAN+rVV10 (12 atoms): 631 s on 16 vCPUs (AMD EPYC).", "a crystal's single points in VASP, in r²SCAN+rVV10, r²SCAN, PBEsol and the LDA, with Bader's charges by critic2 (12 atoms): 176 s on 16 vCPUs (AMD EPYC).", "a crystal's HSE06 single point in VASP, after one in r²SCAN+rVV10 (12 atoms): 583 s on 32 vCPUs (AMD EPYC).", "a molecule's r²SCAN+rVV10 relaxation in VASP, and its single points in the other functionals (3 atoms): 457 s on 16 vCPUs (AMD EPYC)."]}